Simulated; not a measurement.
{"title": "Diffusion of Al through Re, by vacancies", "series": ["Al in elemental metals, on the host's site", "Guests in Re, on the host's site"], "method": "Plane-wave PAW DFT in our DFT code, in a neutral periodic cell of the ideal crystal, of fixed size, at 0 K, with no zero-point energy or spin–orbit coupling. The learned potential PET-OMat-S 1.0 proposed starting structures, and gives none of the values. r²SCAN relaxed them with quicker settings: a 2×2×2 k-mesh, a smearing of 0.2 eV, coarser grids, larger cores for a host's late metals, and plane waves that fade out around 390 eV. r²SCAN's energies are single points at those structures, on a 6×6×5 mesh (interpolated from a coarser one) with that cutoff at 450 eV and a search for lower electronic and magnetic states, and are extrapolated from a smearing of 0.1 eV to none. PBEsol, RPBE and optB86b-vdW gave single points on the coarse mesh, with spin only where r²SCAN has moments and with those structures stretched to each one's own lattice, and take r²SCAN's correction for the mesh.", "search": "The potential found 8 forms and tried 26 paths between them. r²SCAN then made 8 relaxations, screened the saddles that could matter by single points, and made 6 climbing-image elastic bands, from bent starts. No saddle's vibrations were calculated. The search allows one vacancy, within 5.0 Å of the guest, and at most one host atom on a wrong site, so it leaves out clusters of vacancies. This is diffusion through the perfect lattice, while in a real film grain boundaries are often much faster.", "definitions": "The migration barrier is the highest saddle of the lowest path found on which the guest can travel without end, over the defect's lowest form. The pair has to travel as a whole, so the vacancy must also get round the guest, or leave it and come back. A binding energy is positive where the two attract. The activation energies are the highest saddle over the lone guest on its site, with and without the cost of making the vacancy, and hold at low temperature while few guests are paired. But where a vacancy costs less than the binding energy, most guests on these sites are paired in equilibrium, so the one with equilibrium vacancies counts from the pair, and equals the migration barrier. Clusters aren't allowed for. A guest that prefers another sort of site has to pay that difference too. A removed host atom joins the host. A relaxation volume is by how much the defect would swell the crystal at a fixed shape (which the bulk modulus also assumes), and directions are on the conventional cell's three axes.", "known_errors": "Against measurements, the main method's activation energies were 7% off on average (0.23 eV, and at worst 32% too low, for Pt in Pt) for self-diffusion in 9 metals, and 6% off on average (0.22 eV, and at worst 17% too high, for Al in Zr) for 14 solutes in Ni, W, Ti and Zr. Differences between guests in one host were off by 0.28 eV, which is 74% of their mean size, and 10 of the 11 over 0.3 eV had the right sign. That misses our mark for the differences. The barrier wasn't checked apart from the other terms. In tests, a final mesh 1.6 times as dense moved 9 barriers by 0.01 eV on average (0.4% of their size, and 0.03 eV at most), and 21 vacancies' formation energies by 0.03 eV on average (1.4% of their size, and 0.13 eV at most). Cells of twice the size moved 14 barriers by 0.09 eV on average (3.0% of their size, and 0.39 eV at most), and 12 vacancies' formation energies by 0.07 eV on average (2.3% of their size, and 0.29 eV at most). VASP in our DFT code's place moved 7 barriers by 0.01 eV on average (0.3% of their size, and 0.02 eV at most), and 4 vacancies' formation energies by 0.01 eV on average (0.3% of their size, and 0.02 eV at most). The search can miss a lower path or form. Of 53 routes that a test searched again, twice as hard and with other potentials, 4 ended with a saddle or a resting form over 0.1 eV lower, and 2 with one that much higher, by up to 23% of the barrier. Binding energies are less sure in proportion. The denser mesh moved 7 of them by 0.03 eV on average (9% of their size, and 0.06 eV at most), and the larger cells moved 10 by 0.04 eV (10%, and 0.14 eV at most).", "host": {"name": "Re", "structure": "hexagonal close-packed", "space_group": "P6_3/mmc (194)", "r²SCAN lattice constants, Å": [2.759, 2.759, 4.46], "r²SCAN bulk modulus, GPa": 387, "supercell": "96 sites, at least 11.04 Å from their images"}, "values": {"migration barrier, eV": {"r²SCAN": 1.71, "PBEsol": 1.77, "RPBE": 1.64, "optB86b-vdW": 1.7}, "vacancy's formation energy, eV": {"r²SCAN": 3.25, "PBEsol": 3.49, "RPBE": 3.13, "optB86b-vdW": 3.33}, "activation energy with equilibrium vacancies, eV": {"r²SCAN": 4.79, "PBEsol": 5.05, "RPBE": 4.58, "optB86b-vdW": 4.83}, "binding energy of the lowest pair, eV": {"r²SCAN": 0.17, "PBEsol": 0.21, "RPBE": 0.18, "optB86b-vdW": 0.2}, "activation energy at a fixed concentration of vacancies, eV": {"r²SCAN": 1.54, "PBEsol": 1.56, "RPBE": 1.45, "optB86b-vdW": 1.5}, "r²SCAN binding energy of a pair 4.78 Å apart, partly with the quicker settings, eV": 0.05, "the path's highest hop that moves the guest": {"in which": "the guest moves 2.66 Å", "its top over the lowest pair, eV": {"r²SCAN": 1.2, "PBEsol": 1.14, "RPBE": 1.08, "optB86b-vdW": 1.07}}, "directions": "That barrier is for travel in all three dimensions.", "agreement": "r²SCAN, PBEsol, RPBE and optB86b-vdW put the migration barrier from 1.64 to 1.77 eV, a spread of 8% of r²SCAN's value."}, "rates": {"about": "Each is log₁₀ of a rate in s⁻¹, as ν exp(−E/kT) with that functional's energy. ν is 2.5 THz, the frequency in a sine-shaped well of the limiting hop's r²SCAN height, length and mass. That leaves out the entropy and the number of equivalent hops, which can add two or more decades, and an error of 0.1 eV is 0.75 decades at 400 °C.", "one pair's passages over the highest saddle": {"100 °C": {"r²SCAN": -10.7, "PBEsol": -11.5, "RPBE": -9.7, "optB86b-vdW": -10.6}, "400 °C": {"r²SCAN": -0.4, "PBEsol": -0.9, "RPBE": 0.1, "optB86b-vdW": -0.3}, "800 °C": {"r²SCAN": 4.4, "PBEsol": 4.1, "RPBE": 4.7, "optB86b-vdW": 4.4}}, "one guest atom's, with equilibrium vacancies": {"100 °C": {"r²SCAN": -52.3, "PBEsol": -55.8, "RPBE": -49.5, "optB86b-vdW": -52.9}, "400 °C": {"r²SCAN": -23.5, "PBEsol": -25.4, "RPBE": -21.9, "optB86b-vdW": -23.8}, "800 °C": {"r²SCAN": -10.1, "PBEsol": -11.3, "RPBE": -9.1, "optB86b-vdW": -10.3}}}, "the lowest form, in r²SCAN": {"form": "The guest is on a site of Re, 0.0 Å from its centre. Empty site: Re (2.8 Å from the guest).", "guest's nearest atoms' distances, Å": {"Re": [2.71, 2.74, 2.74, 2.74, 2.74, 2.75, 2.77, 2.77, 2.78, 2.78, 2.78]}, "guest's Bader charge, e": 1.94, "guest's Bader volume, Å³": 5.7, "guest's moment, μB": 0.0, "relaxation volume, Å³": -4.7, "atoms around the guest (x y z from it, Å)": "Re 1.37 -2.33 0.00; Re 0.00 1.58 -2.24; Re 1.41 -0.77 2.22; Re 1.41 -0.77 -2.22; Re 0.00 1.58 2.24; Re -1.40 -2.37 0.00; Re -1.38 -0.79 -2.26; Re -1.38 -0.79 2.26; Re -1.38 2.41 0.00; Re 1.40 2.40 0.00; Re -2.78 -0.02 0.00"}, "the highest saddle, in r²SCAN": {"on a hop in which": "an atom of Re moves 2.66 Å", "that atom's nearest atoms' distances, Å": {"Re": [2.5, 2.51, 2.54, 3.0, 3.01, 3.03, 3.04], "Al": [2.58]}, "guest's nearest atoms' distances, Å": {"Re": [2.58, 2.68, 2.68, 2.71, 2.71, 2.72, 2.72, 2.75, 2.77, 2.78, 2.87]}, "guest's Bader charge, e": 2.01, "guest's Bader volume, Å³": 5.1, "guest's moment, μB": 0.0, "relaxation volume, Å³": -3.6, "atoms around the guest (x y z from it, Å)": "Re 2.25 -0.42 1.19; Re -1.28 -0.82 -2.21; Re -2.68 -0.02 0.07; Re 0.12 1.59 -2.19; Re -1.24 2.41 0.09; Re -1.28 -2.40 0.08; Re -1.18 -0.78 2.33; Re 0.17 1.50 2.30; Re 1.53 -0.77 -2.17; Re 1.54 2.31 0.09; Re 1.44 -2.49 0.00"}, "path": {"about": "Energies here are r²SCAN's with the quicker settings, over form A, which is the lowest with the final ones. These hops can be repeated without end, and each round advances the guest by 2.23 Å along [0 0 1] on average.", "forms": {"A": {"energy, eV": 0.0, "form": "The guest is on a site of Re, 0.0 Å from its centre. Empty site: Re (2.8 Å from the guest)."}, "B": {"energy, eV": 0.05, "form": "The guest is on a site of Re, 0.04 Å from its centre. Empty site: Re (2.7 Å from the guest)."}}, "hops": [{"from": "A", "to": "B", "in which": "an atom of Re moves 2.66 Å", "top, eV": 1.72}, {"from": "B", "to": "B", "in which": "the guest moves 2.66 Å", "top, eV": 1.19}, {"from": "B", "to": "A", "in which": "an atom of Re moves 2.66 Å", "top, eV": 1.72}]}, "run_times": ["r²SCAN relaxation of the perfect supercell, in our DFT code (96 atoms): 49 s on 16 vCPUs (AMD EPYC).", "r²SCAN single points at the full cutoff, on the fine mesh with a search for lower electronic states, and on the coarse mesh, in our DFT code, 7 runs (95 to 96 atoms): 520 to 1,595 s each on 16 vCPUs (AMD EPYC, Intel Xeon).", "single points in PBEsol, RPBE, optB86b-vdW, in our DFT code, 4 runs (95 to 96 atoms): 114 to 976 s each on 8 vCPUs (AMD EPYC, Intel Xeon).", "relaxations of a reference crystal or molecule in each functional, in our DFT code, 4 runs (2 to 4 atoms): 5 to 14 s each on 8 vCPUs (AMD EPYC).", "a search for forms and paths with the learned potential PET-OMat-S 1.0, which only proposes structures (95 atoms): 134 s on 8 vCPUs (AMD EPYC).", "a stretch of the search for the lowest path, which is many r²SCAN relaxations and elastic bands, in our DFT code (95 atoms): 1,905 s on 16 vCPUs (AMD EPYC).", "a search for single sites' forms with the learned potential PET-OMat-S 1.0, which only proposes structures, 2 runs (95 to 96 atoms): 49 to 129 s each on 4 vCPUs (AMD EPYC).", "r²SCAN relaxations of one site, in our DFT code, 2 runs (95 to 96 atoms): 41 to 80 s each on 8 vCPUs (AMD EPYC)."]}